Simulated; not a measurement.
{"formula": "C16H12Br2CuN8", "space_group": "P-1", "property": "electric field gradients and quadrupole couplings", "method": {"name": "r²SCAN+rVV10", "program": "dft", "known_error": "In our tests on 74 crystals, none a known magnet or with a U, 83 quadrupole couplings lay typically 10% from the measured ones, but small ones can be far off, and in four salts with nearly degenerate d orbitals Fe's Mössbauer splittings were mostly 1.6 to 3 times too large."}, "notes": ["The gradients are for atoms at rest. Vzz is the tensor's principal value of largest size. A coupling is the size of eQVzz/h, for the isotope's tabulated quadrupole moment Q (Stone, IAEA, INDC(NDS)-0833, 2021). A site's number counts its element's sites in the structure's order.", "The gradients are those of the magnetic state, whose order, uneven filling of the orbitals or slight distortion can give a site a gradient or an asymmetry that the structure's symmetry forbids. Where it makes a site's atoms differ, the largest is given. An NQR line leaves out the hyperfine field of that order, which would split it.", "Our tests had no ²H, and no ¹⁴N in a molecule. Where water or a CH₃, NH₃ or NH₄ group turns, a measured coupling is an average, and can be far smaller.", "The remaining notes are on the crystal's structure and ground state.", "Without a U, the gap in r²SCAN+rVV10 of a compound with moments on an open d shell can be several times too narrow.", "r²SCAN+rVV10 can choose the wrong magnetic order, or give one to a crystal that really has none."], "caution": "Some of these results are doubtful; see the notes after them.", "values": {"sites": {"Cu": {"Vzz_1e21_V_per_m2": -4.0, "asymmetry": 0.18, "Vzz_axis": "at 88° to its shortest bond (to N)", "isotope": "63Cu", "quadrupole_coupling_size_MHz": 21.3, "highest_NQR_line_MHz": 10.7}, "C1": {"Vzz_1e21_V_per_m2": 3.53, "asymmetry": 0.9}, "C2": {"Vzz_1e21_V_per_m2": -2.31, "asymmetry": 0.07}, "C3": {"Vzz_1e21_V_per_m2": -2.8, "asymmetry": 0.1}, "C4": {"Vzz_1e21_V_per_m2": -3.44, "asymmetry": 0.03}, "C5": {"Vzz_1e21_V_per_m2": 2.86, "asymmetry": 0.41}, "C6": {"Vzz_1e21_V_per_m2": 2.42, "asymmetry": 0.61}, "C7": {"Vzz_1e21_V_per_m2": 2.88, "asymmetry": 0.04}, "C8": {"Vzz_1e21_V_per_m2": 3.47, "asymmetry": 0.21}, "N1": {"Vzz_1e21_V_per_m2": -9.03, "asymmetry": 0.65, "isotope": "14N", "quadrupole_coupling_size_MHz": 4.46, "highest_NQR_line_MHz": 4.07}, "N2": {"Vzz_1e21_V_per_m2": 5.26, "asymmetry": 0.96, "isotope": "14N", "quadrupole_coupling_size_MHz": 2.6, "highest_NQR_line_MHz": 2.57}, "N3": {"Vzz_1e21_V_per_m2": -7.18, "asymmetry": 0.4, "isotope": "14N", "quadrupole_coupling_size_MHz": 3.55, "highest_NQR_line_MHz": 3.01}, "N4": {"Vzz_1e21_V_per_m2": -8.49, "asymmetry": 0.19, "isotope": "14N", "quadrupole_coupling_size_MHz": 4.2, "highest_NQR_line_MHz": 3.34}, "H1": {"Vzz_1e21_V_per_m2": 2.64, "asymmetry": 0.07, "isotope": "2H", "quadrupole_coupling_size_MHz": 0.182, "highest_NQR_line_MHz": 0.14}, "H2": {"Vzz_1e21_V_per_m2": 2.44, "asymmetry": 0.08, "isotope": "2H", "quadrupole_coupling_size_MHz": 0.169, "highest_NQR_line_MHz": 0.13}, "H3": {"Vzz_1e21_V_per_m2": 2.87, "asymmetry": 0.06, "isotope": "2H", "quadrupole_coupling_size_MHz": 0.198, "highest_NQR_line_MHz": 0.152}, "H4": {"Vzz_1e21_V_per_m2": 2.77, "asymmetry": 0.08, "isotope": "2H", "quadrupole_coupling_size_MHz": 0.191, "highest_NQR_line_MHz": 0.147}, "H5": {"Vzz_1e21_V_per_m2": 2.88, "asymmetry": 0.06, "isotope": "2H", "quadrupole_coupling_size_MHz": 0.199, "highest_NQR_line_MHz": 0.152}, "H6": {"Vzz_1e21_V_per_m2": 2.79, "asymmetry": 0.07, "isotope": "2H", "quadrupole_coupling_size_MHz": 0.193, "highest_NQR_line_MHz": 0.148}, "Br": {"Vzz_1e21_V_per_m2": 29.9, "asymmetry": 0.23, "isotope": "79Br", "quadrupole_coupling_size_MHz": 223, "highest_NQR_line_MHz": 112}}}, "structure": {"cell": {"a": 7.628, "b": 8.082, "c": 8.774, "alpha": 115.64, "beta": 105.42, "gamma": 101.81}, "sites": [["Cu", "1a", 0, 0, 0], ["C", "2i", 0.0987, 0.3045, 0.691], ["C", "2i", 0.221, 0.4021, 0.3604], ["C", "2i", 0.2316, 0.4781, 0.5413], ["C", "2i", 0.2551, 0.2746, 0.8018], ["C", "2i", 0.3085, 0.5257, 0.3075], ["C", "2i", 0.3227, 0.6782, 0.6762], ["C", "2i", 0.3998, 0.7238, 0.4407], ["C", "2i", 0.4049, 0.7991, 0.6208], ["N", "2i", 0.0698, 0.1527, 0.3768], ["N", "2i", 0.1182, 0.202, 0.2668], ["N", "2i", 0.1358, 0.3161, 0.5416], ["N", "2i", 0.3776, 0.2515, 0.891], ["H", "2i", 0.038, 0.8181, 0.3665], ["H", "2i", 0.0831, 0.4411, 0.7802], ["H", "2i", 0.3043, 0.469, 0.1696], ["H", "2i", 0.3303, 0.7348, 0.8156], ["H", "2i", 0.4687, 0.8247, 0.4048], ["H", "2i", 0.4786, 0.9557, 0.72], ["Br", "2i", 0.1397, 0.7831, 0.0615]], "relaxed_in": "r²SCAN+rVV10", "starting_structure": "a measured one from the Crystallography Open Database"}, "ground_state": {"method": "r²SCAN+rVV10", "program": "dft", "energy_above_hull_meV_per_atom": 325, "magnetic_order": "ferromagnetic", "kind_of_order_is_decided_in_this_method": false}, "notes_on_the_results": {"notes": ["By Löwdin's projections, Cu's d orbitals hold 9.42 electrons, and dxy + dx²−y² − (dxz + dyz)/2 − dz² is −0.48, with z along the axis of Vzz. These counts move charge from anions to cations, so they compare only between sites with like neighbours, and to about 0.03 electron. A positive imbalance makes Vzz more positive, but uneven p orbitals, which aren't counted, often outweigh it.", "Where the asymmetry is near 1, Vzz's sign and axis say little.", "The remaining notes are on the crystal's structure and ground state.", "The magnetic order is undecided, since the lowest states are too close to rank with confidence. The spins lie 7.6 Å or more apart and hardly couple, so they would be paramagnetic at all but the lowest temperatures.", "The gap depends on the order: in r²SCAN+rVV10 and on the same k-points, another state, with opposed spins and no net moment, has a gap that is 0.09 eV wider."]}, "run_times": {"this_property": ["r²SCAN+rVV10 single point with electric field gradients (39 atoms, 120 k-points, spin-polarised): 66 s on 16 vCPUs (AMD EPYC).", "r²SCAN+rVV10 single point (39 atoms, 120 k-points, spin-polarised): 95 s on 16 vCPUs (AMD EPYC).", "Together these used 43 vCPU-minutes."]}}